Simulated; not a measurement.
{"formula": "Sr2Ca3Sn4", "space_group": "P2_1/c", "property": "electric field gradients and quadrupole couplings", "method": {"name": "r²SCAN", "program": "dft", "known_error": "In our tests on 74 crystals, 83 quadrupole couplings of various elements lay typically 10% from the measured ones, and within 25% four times in five, though small ones can be far off."}, "notes": ["The gradients are for atoms at rest. Vzz is the tensor's principal value of largest size. A coupling is the size of eQVzz/h, for the isotope's tabulated quadrupole moment Q (Stone, IAEA, INDC(NDS)-0833, 2021). A site's number counts its element's sites in the structure's order.", "Spin–orbit coupling is left out, which can move the gradients at and beside Sn. In our tests it moved some heavy elements' by next to nothing, and Bi's in Bi₂Se₃ by over half."], "caution": "Some of these results are doubtful; see the notes after them.", "values": {"sites": {"Sr": {"Vzz_1e21_V_per_m2": 3.4, "asymmetry": 0.3, "isotope": "87Sr", "quadrupole_coupling_size_MHz": 25.0, "highest_NQR_line_MHz": 4.14}, "Ca1": {"Vzz_1e21_V_per_m2": -1.23, "asymmetry": 0.98, "isotope": "43Ca", "quadrupole_coupling_size_MHz": 1.22, "highest_NQR_line_MHz": 0.234}, "Ca2": {"Vzz_1e21_V_per_m2": -0.96, "asymmetry": 0.25, "Vzz_axis": "at 69° to its shortest bond (to Sn)", "isotope": "43Ca", "quadrupole_coupling_size_MHz": 0.943, "highest_NQR_line_MHz": 0.201}, "Sn1": {"Vzz_1e21_V_per_m2": 12.4, "asymmetry": 0.44}, "Sn2": {"Vzz_1e21_V_per_m2": 9.5, "asymmetry": 0.95}}}, "structure": {"cell": {"a": 8.722, "b": 8.579, "c": 8.244, "beta": 106.97}, "sites": [["Sr", "4e", 0.303, 0.175, 0.4282], ["Ca", "2a", 0, 0, 0], ["Ca", "4e", 0.2511, 0.6759, 0.2513], ["Sn", "4e", 0.0016, 0.1214, 0.6219], ["Sn", "4e", 0.4255, 0.5318, 0.6336]], "relaxed_in": "r²SCAN", "starting_structure": "a calculated one from the Alexandria database"}, "ground_state": {"method": "r²SCAN", "program": "dft", "energy_above_hull_meV_per_atom": 12, "magnetic_order": "none"}, "notes_on_the_results": {"notes": ["At Sr, Sn1 and Sn2, a coarser mesh of k-points may change the gradient by up to a quarter, or by 0.04 × 10²¹ V/m² where it is small.", "Where the asymmetry is near 1, Vzz's sign and axis say little."]}, "run_times": {"this_property": ["r²SCAN single point with electric field gradients, 2 runs (18 atoms): 20 s (144 k-points) and 24 s (320 k-points) on 16 vCPUs (AMD EPYC)."]}}